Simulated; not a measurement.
{"formula": "Eu2Mg3H10", "space_group": "C2/m", "property": "lattice thermal conductivity", "of": {"temperature_K": 300}, "method": {"name": "harmonic phonons by finite displacements in r²SCAN", "program": "Our DFT code for the forces and phonopy 4.13 for the interpolation, with our own scripts for the force constants and sums", "known_error": "In our tests of r²SCAN, 11 of 136 crystals with a measured structure had an imaginary mode, and in 7 crystals whose lowest mode was at 20i to 73i cm⁻¹, VASP's lay within 9 cm⁻¹ of it."}, "notes": ["Wavevectors q are in the reciprocal axes of the conventional cell.", "The remaining notes are on the crystal's structure and ground state.", "The measured crystal that matches it was made under high pressure, and may be only metastable at normal pressure.", "r²SCAN can make the volume of a compound of divalent Eu 5% too small.", "r²SCAN puts europium's filled 4f states too high, so the real gap may be much wider than r²SCAN's.", "r²SCAN can choose the wrong magnetic order, or give one to a crystal that really has none."], "structure": {"cell": {"a": 17.378, "b": 5.62, "c": 7.246, "beta": 110.93}, "sites": [["Eu", "4i", 0.1165, 0, 0.722], ["Eu", "4i", 0.2231, 0, 0.3186], ["Mg", "4g", 0, 0.2415, 0], ["Mg", "4i", 0.3245, 0, 0.9755], ["Mg", "4i", 0.4248, 0, 0.5524], ["H", "4e", 0.25, 0.25, 0], ["H", "4h", 0, 0.2642, 0.5], ["H", "4i", 0.0118, 0, 0.1919], ["H", "4i", 0.2597, 0, 0.702], ["H", "4i", 0.3638, 0, 0.2579], ["H", "4i", 0.4808, 0, 0.823], ["H", "8j", 0.1151, 0.2244, 0.0337], ["H", "8j", 0.1542, 0.2526, 0.4817]], "relaxed_in": "r²SCAN", "starting_structure": "a measured one, of the deuterated compound, from the Crystallography Open Database"}, "values": {"conductivity_W_per_m_K": null}, "ground_state": {"method": "r²SCAN", "program": "our DFT code", "energy_above_hull_meV_per_atom": 14, "magnetic_order": "ferromagnetic"}, "notes_on_the_results": {"notes": ["No conductivity was calculated, since the Boltzmann equation needs every phonon to be real.", "There are imaginary modes at 4 of the 6 wavevectors that were calculated. The lowest calculated mode is 264i cm⁻¹ at the zone-boundary point q = (1, 0, 0). It has 93% of its kinetic energy on H. H moves furthest. So the crystal would distort at 0 K, unless zero-point motion prevents it. Heat can make such a structure stable, which harmonic phonons can't show."]}, "run_times": {"this_property": ["Our DFT code, r²SCAN single point, 234 runs (spin-polarised): from 35 s (30 atoms, 192 k-points) to 5.5 min (60 atoms, 96 k-points) on 16 vCPUs, summing to 10 h.", "Our DFT code, PBEsol+U single point (30 atoms, 36 k-points, spin-polarised): 19 s on 4 vCPUs (Intel Xeon).", "Our DFT code, PBEsol+U single point (30 atoms, 135 k-points, spin-polarised): 13 s on 16 vCPUs (AMD EPYC).", "Our DFT code, PBEsol+U relaxation (30 atoms, 36 k-points, spin-polarised, 5 steps): 12 s on 16 vCPUs (AMD EPYC).", "Our DFT code, PBEsol+U single point with band energies, 3 runs (30 atoms, 135 k-points, spin-polarised): from 20 s (bands at 15 k-points) to 21 s (bands at 29 k-points) on 16 vCPUs (AMD EPYC), summing to 62 s.", "Our DFT code, PBEsol+U DFPT permittivity and Born charges with their ground state (30 atoms, 48 k-points, further k-points of its own for the field's response, spin-polarised): 92 s on 16 vCPUs (AMD EPYC).", "phonopy, phonon spectrum and thermal properties from given force constants (30 atoms): 16 s on 4 vCPUs (AMD EPYC).", "phonopy, phonon density of states from given force constants (30 atoms): 6 s on 4 vCPUs (AMD EPYC).", "Together these used 161 vCPU-hours."]}}